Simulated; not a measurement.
{"series": "Sc(Cp)* → Sc* + (Cp)* (Cp is cyclopentadienyl, C5H5), on the clean faces of conductors", "what_changes": "the face", "about": "These values are gathered from the members' own records, and the series may have further members that aren't given here. A pair of members is compared in the methods that have both. The methods disagree on it if two put it in opposite orders, each by more than any stated margin, and it's otherwise too close to tell if one is within that margin. Signs are counted likewise. A percentage is null where the mean size is within the margin. Agreement between methods doesn't show that they're right.", "quantities": [{"quantity": "the reaction's energy, in eV", "methods_and_checks": ["Plane-wave PAW DFT. rev-vdW-DF2 made the structures and vibrations, from starts that learned potentials proposed, and r²SCAN+rVV10, optB88-vdW and RPBE are single points on those structures. optB88-vdW is close kin to rev-vdW-DF2, so their agreement shows little, and RPBE has no dispersion, so it binds large fragments too weakly. A star marks what is adsorbed. Each fragment is alone in its cell on a clean face, where a film that grows is crowded and rough. Energies are electronic, with no zero-point energy unless they say so. Against 9 binding energies of H, O and small molecules on Ru, Rh and Ir, derived from measurements, the mean absolute error was 0.33 eV (29% of the mean size) in rev-vdW-DF2, 0.49 (43%) in r²SCAN+rVV10, 0.33 (29%) in optB88-vdW and 0.29 (25%) in RPBE. In rev-vdW-DF2, all of them were too strong. RPBE's error is mostly that of NH₃ and two alkanes, which it binds too weakly or not at all. In rev-vdW-DF2, 7 differences between them of over 0.2 eV (0.61 on average) were 25% off, and 100% had the right sign. So rev-vdW-DF2 missed our pass mark (0.2 eV and 25%, with differences under 50% off and 85% right in sign). Trends between faces are barely tested. No measured case had a halogen, a precursor or a large ligand, or was on Mo or a compound. In all 26 whole reactions that were checked against tabulated enthalpies (of metal halides, carbonyls and RuO₄), all four methods put the way from the gaseous precursor to the film too far uphill, by a mean 1.6 to 1.9 eV a molecule (47% to 57% of the mean size). Their spread doesn't show this error, and how it's shared among the steps is unknown."], "members": [{"member": "Al₃Sc(111)", "rev-vdW-DF2": 1.2, "r²SCAN+rVV10": 1.43, "optB88-vdW": 1.25, "RPBE": 1.56}, {"member": "ScSi(010)", "rev-vdW-DF2": 0.82, "r²SCAN+rVV10": 1.03, "optB88-vdW": 0.78, "RPBE": 0.86}], "agreement": {"margin": 0.05, "all methods but RPBE": {"on_each_member's_sign": {"agree": 2, "disagree": 0}, "on_each_pair's_order": {"agree": 1, "disagree": 0}}, "all methods": {"on_each_member's_sign": {"agree": 2, "disagree": 0}, "on_each_pair's_order": {"agree": 1, "disagree": 0}}, "r²SCAN+rVV10 against rev-vdW-DF2": {"on_each_member's_sign": {"agree": 2, "disagree": 0}, "on_each_pair's_order": {"agree": 1, "disagree": 0}, "mean_difference": 0.22, "mean_absolute_difference_as_percent_of_the_mean_size": 21.8, "mean_absolute_difference_in_changes_between_members_as_percent_of_their_mean_size": 5.3}, "optB88-vdW against rev-vdW-DF2": {"on_each_member's_sign": {"agree": 2, "disagree": 0}, "on_each_pair's_order": {"agree": 1, "disagree": 0}, "mean_difference": 0.005, "mean_absolute_difference_as_percent_of_the_mean_size": 4.5, "mean_absolute_difference_in_changes_between_members_as_percent_of_their_mean_size": 23.7}, "RPBE against rev-vdW-DF2": {"on_each_member's_sign": {"agree": 2, "disagree": 0}, "on_each_pair's_order": {"agree": 1, "disagree": 0}, "mean_difference": 0.2, "mean_absolute_difference_as_percent_of_the_mean_size": 19.8, "mean_absolute_difference_in_changes_between_members_as_percent_of_their_mean_size": 84.2}}}, {"quantity": "the barrier, as the rise from the reactants to the highest of them, the top and the products, in eV", "methods_and_checks": ["Plane-wave PAW DFT. rev-vdW-DF2 made the structures and vibrations, from starts that learned potentials proposed, and r²SCAN+rVV10, optB88-vdW and RPBE are single points on those structures. optB88-vdW is close kin to rev-vdW-DF2, so their agreement shows little, and RPBE has no dispersion, so it binds large fragments too weakly. A star marks what is adsorbed. Each fragment is alone in its cell on a clean face, where a film that grows is crowded and rough. Energies are electronic, with no zero-point energy unless they say so. Against 15 barriers of small molecules on Ru, Rh, Ir and NiAl, derived from measurements (three are those of functionals that match molecular beams, one of them RPBE), the mean absolute error was 0.41 eV (46% of the mean size) in rev-vdW-DF2, 0.50 (55%) in r²SCAN+rVV10, 0.35 (39%) in optB88-vdW and 0.16 (18%) in RPBE. On average rev-vdW-DF2 put the 7 from the gas 0.56 eV (77%) too low, the 5 splittings on the surface 0.29 eV (31%) too low and the 3 recombinations 0.28 eV (22%) too high. In rev-vdW-DF2, 29 differences between them of over 0.2 eV (0.87 on average) were 58% off, and 86% had the right sign. So rev-vdW-DF2 missed our pass mark (0.2 eV and 25%, with differences under 50% off and 85% right in sign). RPBE met it. Trends between faces are barely tested. No measured case had a halogen, a precursor or a large ligand, or was on Mo or a silicide. In all 26 whole reactions that were checked against tabulated enthalpies (of metal halides, carbonyls and RuO₄), all four methods put the way from the gaseous precursor to the film too far uphill, by a mean 1.6 to 1.9 eV a molecule (47% to 57% of the mean size). Their spread doesn't show this error, and how it's shared among the steps is unknown."], "members": [{"member": "Al₃Sc(111)", "rev-vdW-DF2": 1.83, "r²SCAN+rVV10": 2.22, "optB88-vdW": 1.84, "RPBE": 2.16}, {"member": "ScSi(010)", "rev-vdW-DF2": 1.19, "r²SCAN+rVV10": 1.42, "optB88-vdW": 1.14, "RPBE": 1.36}], "agreement": {"margin": 0.05, "all methods but RPBE": {"on_each_member's_sign": {"agree": 2, "disagree": 0}, "on_each_pair's_order": {"agree": 1, "disagree": 0}}, "all methods": {"on_each_member's_sign": {"agree": 2, "disagree": 0}, "on_each_pair's_order": {"agree": 1, "disagree": 0}}, "r²SCAN+rVV10 against rev-vdW-DF2": {"on_each_member's_sign": {"agree": 2, "disagree": 0}, "on_each_pair's_order": {"agree": 1, "disagree": 0}, "mean_difference": 0.31, "mean_absolute_difference_as_percent_of_the_mean_size": 20.5, "mean_absolute_difference_in_changes_between_members_as_percent_of_their_mean_size": 25.0}, "optB88-vdW against rev-vdW-DF2": {"on_each_member's_sign": {"agree": 2, "disagree": 0}, "on_each_pair's_order": {"agree": 1, "disagree": 0}, "mean_difference": -0.02, "mean_absolute_difference_as_percent_of_the_mean_size": 2.0, "mean_absolute_difference_in_changes_between_members_as_percent_of_their_mean_size": 9.4}, "RPBE against rev-vdW-DF2": {"on_each_member's_sign": {"agree": 2, "disagree": 0}, "on_each_pair's_order": {"agree": 1, "disagree": 0}, "mean_difference": 0.25, "mean_absolute_difference_as_percent_of_the_mean_size": 16.6, "mean_absolute_difference_in_changes_between_members_as_percent_of_their_mean_size": 25.0}}}]}